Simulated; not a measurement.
{"formula": "Rb2Sn2O3", "space_group": "R-3m", "property": "dielectric response", "method": {"name": "r²SCAN perturbation theory, at 0 K", "program": "dft", "known_error": "In our tests against measurements, in r²SCAN, electronic permittivities of main-group and closed-shell compounds were typically 4% too high (65 crystals), and static ones under 20 were 4% off (85, mostly measured at room temperature)."}, "notes": ["In our tests on crystals that have gaps under 1.5 eV and no Pb or Bi, the electronic permittivity was up to 40% off.", "The indices and the reflectance, at normal incidence, hold well below the gap and above the vibrations, and the polarisability is by Clausius and Mossotti's relation. A single permittivity is a mean over directions, and the single index and the reflectance follow from the mean electronic permittivity. The principal indices are listed lowest first, and the birefringence is their spread.", "Tensors have x along a and y in the plane of a and b, and a Born tensor is that of the atom at its site's listed position, with a row for each direction of the field. An element's sites are numbered in the structure's order.", "The listed frequencies are harmonic, at Γ and transverse, with each degenerate set given once. Stability away from Γ wasn't calculated.", "The values leave out spin–orbit coupling.", "The remaining notes are on the crystal's structure and ground state.", "The gap in r²SCAN is typically 20 to 30% too narrow, by our tests."], "caution": "Some of these results are doubtful; see the notes after them.", "structure": {"cell": {"a": 6.111, "c": 15.128}, "sites": [["Rb", "3a", 0, 0, 0], ["Rb", "3b", 0, 0, 0.5], ["Sn", "6c", 0, 0, 0.2357], ["O", "9d", 0.5, 0, 0.5]], "relaxed_in": "r²SCAN", "starting_structure": "a measured one from the Crystallography Open Database"}, "values": {"static_permittivity": 9.01, "electronic_permittivity": 4.44, "ionic_permittivity": 4.57, "refractive_index": 2.11, "principal_refractive_indices": [1.997, 2.16, 2.16], "birefringence": 0.163, "reflectance_below_the_gap": 0.127, "electronic_polarisability_Å3_per_formula_unit": 20.8, "static_permittivity_tensor": [[9.88, 0, 0], [0, 9.88, 0], [0, 0, 7.25]], "electronic_permittivity_tensor": [[4.67, 0, 0], [0, 4.67, 0], [0, 0, 3.99]], "born_charges_e": [{"site": "Rb1", "mean": 1.24, "tensor": [[1.14, 0, 0], [0, 1.14, 0], [0, 0, 1.43]]}, {"site": "Rb2", "mean": 1.19, "tensor": [[1.35, 0, 0], [0, 1.35, 0], [0, 0, 0.85]]}, {"site": "Sn", "mean": 2.28, "tensor": [[2.57, 0, 0], [0, 2.57, 0], [0, 0, 1.68]]}, {"site": "O", "mean": -2.32, "tensor": [[-1.01, 0, 0], [0, -4.08, -2.13], [0, -0.94, -1.88]]}], "infrared_active_frequencies_cm-1": [59, 71, 82, 105, 108, 245, 261, 541, 697], "permittivity_that_each_adds": [0.11, 0.13, 0.56, 1.09, 0.46, 0.31, 0.38, 1.41, 0.12], "other_optical_frequencies_cm-1": [94, 197, 214], "highest_polar_longitudinal_frequency_cm-1": 730}, "ground_state": {"method": "r²SCAN", "program": "dft", "energy_above_hull_meV_per_atom": 0, "magnetic_order": "none"}, "notes_on_the_results": {"notes": ["The k-mesh may be coarse for the vibrations. It wasn't refined further, since a small error in their forces would change the static permittivity by under 4%.", "The least direct gap is only 1.37 eV in r²SCAN, whose gaps are usually too narrow, so the electronic permittivity and the figures that grow with it may be too large. In our tests r²SCAN's ε∞ was 7% above measurement in GaAs, but 29% in Cu₂O, whose band edge has d states.", "Of the 4.57 that the ions add to the mean permittivity, 1.41 comes from the vibration at 541 cm⁻¹ (kinetic energy 93% O), 1.09 from that at 105 cm⁻¹ (70% Rb, 18% Sn and 12% O) and 0.56 from that at 82 cm⁻¹ (75% Rb and 23% O). The lowest vibration that adds 0.1 or more is at 59 cm⁻¹ (66% O, 18% Sn and 17% Rb), and adds 0.11. The polar vibrations' mean frequency, weighted by what each adds and taken over inverse squares, is 124 cm⁻¹.", "The lowest optical vibration's kinetic energy is 66% O, 18% Sn and 17% Rb, and the highest one's 96% O.", "The structure's symmetry forbids piezoelectricity."]}, "run_times": {"this_property": ["r²SCAN DFPT Γ-point phonons, permittivity and Born charges with their ground state (7 atoms, 5×5×5 k-mesh, 7×7×7 k-mesh for the density and further k-points of its own for the field's response): 23 s on 16 vCPUs (AMD EPYC)."]}}